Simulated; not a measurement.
{"formula": "Ca3LaMg4", "space_group": "P4/mmm", "property": "orbital make-up of the electronic states", "method": {"name": "r²SCAN, with Löwdin's projections of the states", "program": "our DFT code", "known_error": "In our tests on 61 crystals, our DFT code and VASP agreed within 0.05 eV on a centre and 1 point on a share nine times in ten, but another choice of orbitals often changes a share by 10 to 60% of itself, and typically moves a centre by 0.1 eV, or by 0.3 for an early metal's d and 0.7 for a metal's p."}, "notes": ["Our DFT code projects the states on free atoms' orbitals, made orthogonal by Löwdin's method, and our own script averages over energy, so counts and shares are approximate.", "A shell's centre is the mean energy of the middle 80% of its filled states, over all its element's atoms, and its marks are the means around their 10% and 90% points. Its count includes its share of the bonds, so a formally empty shell has one too.", "Energies are from the Fermi level, and states are counted down to −12 eV, or −17 for La 5d. A shell may have gaps between its marks, so its centre is a mean and needn't be a level. Weight in a distant band can pull a mark far out, and the centre too.", "Densities of states are of both spins, and are converged to about 5%, except beside narrow peaks and in dips. Those at the Fermi level are averaged over about 0.1 eV, so beside a steep edge they take in its tail.", "The empty d shell of Ca is projected on for the shares, and not for the counts.", "The d shells of Ca and La are wide enough to take in part of the neighbours' states, so their weight in the filled states and at the Fermi level can be too high.", "The f shell of La is empty in the free atom, so its count is mixed in from other states, and its weight in the filled states and at the Fermi level depends much on the projection."], "caution": "Some of these results are doubtful; see the notes after them.", "structure": {"cell": {"a": 3.978, "c": 15.931}, "sites": [["Ca", "1a", 0, 0, 0], ["Ca", "2g", 0, 0, 0.2483], ["La", "1b", 0, 0, 0.5], ["Mg", "2h", 0.5, 0.5, 0.1231], ["Mg", "2h", 0.5, 0.5, 0.372]], "relaxed_in": "r²SCAN", "starting_structure": "a calculated one from the Alexandria database"}, "values": {"filled_shells": {"La 5d": {"electrons_per_atom": 2.9, "centre_eV": -1.07, "lower_mark_eV": -2.7, "upper_mark_eV": -0.2}, "La 4f": {"electrons_per_atom": 0.1, "centre_eV": -0.57, "lower_mark_eV": -1.6, "upper_mark_eV": -0.1}}, "states_at_the_fermi_level_per_eV_per_atom": 0.79, "mean_states_per_eV_per_atom_in_ranges_from_the_fermi_level": {"−1.5 to 0 eV": 0.68, "−0.3 to 0 eV": 0.8, "0 to 0.3 eV": 0.86, "0 to 1.5 eV": 0.78}, "shares_at_the_fermi_level_percent": {"Ca 3d": 37, "La 5d": 20, "La 4f": 2, "the rest": 41}, "states_at_the_fermi_level_per_eV_per_atom_of_its_element": {"Ca 3d": 0.78, "La 5d": 1.25, "La 4f": 0.13}}, "ground_state": {"method": "r²SCAN", "program": "our DFT code", "energy_above_hull_meV_per_atom": 21, "magnetic_order": "ferromagnetic", "kind_of_order_is_decided_in_this_method": false}, "notes_on_the_results": {"notes": ["Within 1.5 eV of the Fermi level the density of states, per eV and atom and averaged over about 0.1 eV, is highest (1.17) at the upper end of that range. Within 1.5 eV of the Fermi level it is lowest (0.36) at the lower end of that range.", "The rest of the states lies in shells that aren't named, such as most elements' outer s, or in no orbital, as between the atoms. At the Fermi level it is so large that the named shells are a poor description. Most metals' empty p shells aren't projected on, so their neighbours' counts and shares take in part of that weight.", "The remaining notes are on the crystal's structure and ground state.", "The magnetic order is undecided, since the lowest states are too close to rank with confidence. DFT often gives a metal weak moments that the real one lacks, so this one's may not be real."]}, "run_times": {"this_property": ["Our DFT code, r²SCAN single point with density of states, 4 runs (8 atoms, 1,445-point k-mesh for the density of states, spin-polarised): from 30 s (243 k-points) to 56 s (784 k-points) on 16 vCPUs (AMD EPYC), summing to 2.9 min.", "Of these, the runs added for the analysis of the shells (methods run: r²SCAN) used 23 vCPU-minutes.", "Of these, the runs added for the analysis of the Fermi level (methods run: r²SCAN) used 23 vCPU-minutes.", "A calculation may also rest on runs that weren't added for it."]}}